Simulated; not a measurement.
{"formula": "LaZn2InAl", "space_group": "I-4m2", "property": "surface energy and work function", "of": {"face": "(1 0 1)", "terminations": ["Zn, with Al at 0.57 Å beneath it as cut", "Zn, with In at 0.57 Å beneath it as cut"]}, "method": {"name": "r²SCAN on a slab", "program": "dft", "known_error": "In our r²SCAN tests, work functions were 0.2 eV too low on average and up to 0.7 (37 faces of 16 crystals), and five elements' mean surface energies within 21% of measurement; compounds' are untested."}, "notes": ["The surface stress is rough: in our test on one face of a metal, it went from 0.8 to 1.9 N/m with the mesh and the thickness.", "The cut breaks 15.3 La–Zn (3.30 Å), 7.7 In–Al (3.07 Å), 3.8 La–Al (3.55 Å), 3.8 La–In (3.55 Å), 3.8 Zn–Al (2.69 Å), 3.8 Zn–In (2.69 Å) and 3.8 Zn–Zn (2.43 Å) bonds per nm², for the two new faces together.", "The slab's two sides differ, so its energy and stress are their means, and any pair of numbers is in the order of the terminations.", "The slab is bare and stoichiometric. A learned potential (PET-OMat) chose its cut and starting positions, from which r²SCAN relaxed it, with its middle held. A reconstruction may have been missed, and no other thickness was tried."], "structure": {"cell": {"a": 4.336, "c": 11.247}, "sites": [["La", "2a", 0, 0, 0], ["Zn", "4e", 0, 0, 0.3919], ["In", "2c", 0, 0.5, 0.25], ["Al", "2d", 0, 0.5, 0.75]], "relaxed_in": "r²SCAN", "starting_structure": "a calculated one from the Open Quantum Materials Database", "slab": {"atoms": 20, "thickness_A": 16.2, "surface_cell": {"a": 4.34, "b": 6.4, "gamma": 109.8}}}, "values": {"mean_surface_energy_J_per_m2": 1.27, "work_function_eV": [4.29, 4.4], "mean_tensile_surface_stress_averaged_over_directions_N_per_m": 1.4, "outer_atoms_move_out_from_slab_middle_A": [{"Zn": 0.05}, {"Zn": -0.13}]}, "ground_state": {"method": "r²SCAN", "program": "dft", "energy_above_hull_meV_per_atom": 16, "magnetic_order": "none"}, "notes_on_the_results": {"notes": ["Another cut of this face gives 1.26 J/m², as the mean of its two sides."]}, "run_times": {"this_property": ["The learned potential PET-OMat, first guess at the structure, which DFT may not use (5 atoms): 9 s on 4 vCPUs (Intel Xeon).", "The learned potential PET-OMat, screening and relaxations of candidate slabs, 3 runs (at most 112 atoms): from 32 s (1 face) to 2.5 min (12 faces) on 16 vCPUs, summing to 3.8 min.", "r²SCAN relaxation in a fixed cell, 6 runs (cell with vacuum): from 42 s (15 atoms, 81 k-points, 4 steps) to 3.5 min (40 atoms, 27 k-points, 5 steps) on 16 vCPUs (Intel Xeon), summing to 9.6 min.", "r²SCAN single point, 8 runs: from 35 s (15 atoms, 169 k-points, cell with vacuum) to 3.1 min (40 atoms, 65 k-points, cell with vacuum) on 16 vCPUs (Intel Xeon), summing to 11 min.", "r²SCAN single point, 3 runs (5 atoms): from 60 s (2,028 k-points) to 1.9 min (2,025 k-points) on 4 vCPUs (Intel Xeon), summing to 4.3 min.", "Together these used 6.7 vCPU-hours.", "These runs were for 6 cuts of its faces together."]}}